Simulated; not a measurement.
{"formula": "La2MgIr3Si4", "space_group": "P-4m2", "property": "Mössbauer parameters", "of": {"nucleus": "193Ir"}, "method": {"name": "r²SCAN", "program": "dft", "known_error": "These runs use's own PAW data, which differ from the ground state's."}, "notes": ["Spin–orbit coupling is left out, which can move the gradients at and beside Ir. In our tests it moved some heavy elements' by next to nothing, and Bi's in Bi₂Se₃ by over half."], "caution": "Some of these results are doubtful; see the notes after them.", "structure": {"cell": {"a": 4.248, "c": 10.194}, "sites": [["La", "2g", 0, 0.5, 0.2606], ["Mg", "1a", 0, 0, 0], ["Ir", "1b", 0.5, 0.5, 0], ["Ir", "2g", 0, 0.5, 0.6184], ["Si", "1c", 0.5, 0.5, 0.5], ["Si", "1d", 0, 0, 0.5], ["Si", "2g", 0, 0.5, 0.8557]], "relaxed_in": "r²SCAN", "starting_structure": "a calculated one from the Alexandria database"}, "values": {"sites": {"Ir1": {"isomer_shift_mm_per_s": 0.05, "quadrupole_splitting_mm_per_s": -1.44, "Vzz_1e21_V_per_m2": -9.34, "asymmetry": 0, "Vzz_axis": "along c"}, "Ir2": {"isomer_shift_mm_per_s": 1.14, "quadrupole_splitting_mm_per_s": 0.33, "Vzz_1e21_V_per_m2": 2.0, "asymmetry": 0.68, "Vzz_axis": "along c (towards a neighbouring Si)"}}, "mean_isomer_shift_mm_per_s": 0.77}, "ground_state": {"method": "r²SCAN", "program": "dft", "energy_above_hull_meV_per_atom": 73, "magnetic_order": "none"}, "notes_on_the_results": {"notes": ["The parameters are for atoms at rest. Velocities are for the γ ray of 73 keV. The splitting has the sign of eQVzz, for the ground level's tabulated quadrupole moment Q of +751 mb (Stone, IAEA, INDC(NDS)-0833, 2021). A site's number counts its element's sites in the structure's order.", "At Ir2, a coarser mesh of k-points changes the quadrupole splitting by 0.02 mm/s.", "By Löwdin's projections in the DFT code, Ir1's d orbitals hold 8.17 electrons, and dxy + dx²−y² − (dxz + dyz)/2 − dz² is −0.01, with z along the axis of Vzz; Ir2's d orbitals hold 8.11 electrons, and dxy + dx²−y² − (dxz + dyz)/2 − dz² is −0.03, with z along the axis of Vzz. These counts move charge from anions to cations, so they compare only between sites with like neighbours, and to about 0.03 electron. A positive imbalance makes Vzz more positive, but uneven p orbitals, which aren't counted, often outweigh it.", "The isomer shift is against Ir metal, from the density at the nucleus by a straight line that is fitted to the measured shifts of 7 sites. So few sites make the known error itself unsure, and five of them are complex ions, which we calculated in salts of our own choice."]}, "run_times": {"this_property": ["r²SCAN single point with electric field gradients (10 atoms, 2,250 k-points): 91 s on 4 vCPUs (Intel Xeon).", "r²SCAN single point with electric field gradients on a coarser k-mesh as a check (10 atoms, 968 k-points): 38 s on 4 vCPUs (Intel Xeon).", "r²SCAN single point (10 atoms, 486 k-points): 29 s on 4 vCPUs (AMD EPYC).", "Together these used 11 vCPU-minutes."]}}